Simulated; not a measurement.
{"formula": "CuGe2Se4", "space_group": "P-42m", "property": "plasma frequency and Fermi velocity", "method": {"name": "r²SCAN+rVV10", "program": "The DFT code and BoltzTraP2 26.3.1", "known_error": "In our tests on 28 metals, its plasma frequencies missed the measured ones by 13% in the median and were mostly too high, most of all in the magnets Fe and FeSn, at 1.7 and 2.6 times the measured."}, "notes": ["BoltzTraP2 interpolated the bands from 129 irreducible k-points. The sums over the Fermi surface are at 300 K, without spin–orbit coupling. The plasma frequency is Drude's, unscreened. All electrons are taken to have one mean free path λ, which isn't calculated. Correlations that make electrons heavier are left out."], "structure": {"cell": {"a": 5.574, "c": 5.374}, "sites": [["Cu", "1a", 0, 0, 0], ["Ge", "2f", 0.5, 0, 0.5], ["Se", "4n", 0.2613, 0.2613, 0.2266]], "relaxed_in": "r²SCAN+rVV10", "starting_structure": "a calculated one from the Alexandria database"}, "values": {"plasma_frequency_eV": 3.41, "rms_fermi_velocity_1e5_m_per_s": 5.59, "resistivity_times_mean_free_path_1e-16_ohm_m2": 24.6, "lowest_plasma_frequency_eV": 2.56, "highest_plasma_frequency_eV": 3.76, "resistivity_times_mean_free_path_along_best_axis_1e-16_ohm_m2": 21.3, "resistivity_times_mean_free_path_along_worst_axis_1e-16_ohm_m2": 35.7}, "ground_state": {"method": "r²SCAN+rVV10", "program": "dft", "energy_above_hull_meV_per_atom": 88, "magnetic_order": "none"}, "notes_on_the_results": {"notes": ["The plasma frequency is 3.76 eV in the ab plane and 2.56 along c, with a root mean square of 3.41. On their own k-mesh, these sums have 0.34 states per eV and atom at the Fermi level.", "The resistivity times λ is 21.3 × 10⁻¹⁶ Ω m² in the ab plane and 35.7 along c, with a harmonic mean of 24.6."]}, "run_times": {"this_property": ["r²SCAN+rVV10 single point with band energies (7 atoms, 250 k-points, bands at 58 k-points): 21 s on 4 vCPUs (Intel Xeon).", "r²SCAN+rVV10 single point with band energies, 2 runs (7 atoms, 250 k-points): 14 s (bands at 129 k-points) and 18 s (bands at 320 k-points) on 16 vCPUs (AMD EPYC).", "BoltzTraP2, band interpolation and Boltzmann transport, 2 runs (7 atoms, 3 bands): 3 s (129 irreducible k-points) and 5 s (58 irreducible k-points) on 4 vCPUs (Intel Xeon).", "Together these used 10 vCPU-minutes."]}}